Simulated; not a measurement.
{"pair": "Mo–Tl", "atomic_numbers": [42, 81], "series": ["Short-range repulsion between Mo and another atom", "Short-range repulsion between Tl and another atom"], "about": "The energy of two neutral atoms as they're pushed together, over that of the separate atoms in the same method. It sets how an ion scatters and slows in plasma etching, sputtering and implantation. Each value is that of the lowest electronic state found with the nuclei at rest. A real collision can be too fast to stay in that state, and can eject electrons, and in a solid the neighbours change the last few eV.", "method": "All-electron calculations in PySCF, spin-unrestricted, with scalar relativity (spin-free X2C), Gaussian nuclei, density fitting and no spin–orbit coupling. The basis is Dyall's uncontracted all-electron triple-zeta one, to which we added even-tempered diffuse functions, and d and f functions in its gaps. It has no counterpoise correction. Of the functionals, r²SCAN is the main one, and only ωB97M-V has a term for dispersion.", "search": "At each distance r²SCAN searched the spins and the numbers of filled σ, π, δ and φ orbitals, in the like double-zeta basis, with real orbitals and the symmetry C2v. It moved one electron at a time, tried the neighbouring distances' configurations and orbitals, and tried opposite spins on the two atoms. The other methods ranked up to twelve of its configurations within 2 eV of its lowest, in that basis. Its own lowest few and each of theirs were then run in the triple-zeta basis, where each method gives its lowest. They all start from r²SCAN's orbitals, so they can miss a state that it puts higher or lacks, as where Hartree–Fock would part the two spins further, or slide into another of the same symmetry. No solution's stability was tested, so one may be a saddle point, and too high. For each free atom, up to eight within 2 eV were run in every method. A d-block atom was also run from every high-spin filling of its s and d orbitals, and of their hybrids. Under about 100 eV, Hartree–Fock then made a like search of its own for the pair, and gives the lower of its two results. MP2 and CCSD(T) weren't run on that search's states.", "correlated_methods": "CCSD(T) is unrestricted MP2 in the triple-zeta basis, plus the difference between CCSD(T) and MP2 in the double-zeta one, without its highest empty orbitals. For the pair it's the lowest over the configurations that are lowest in r²SCAN, ωB97M-V or MP2. A run with an amplitude over 0.6 has broken down, and isn't counted, for the pair or for an atom. CCSD(T) also needs the same Hartree–Fock determinant in both bases. So under 100 eV it isn't given where a jump in the difference between their MP2 correlation energies suggests otherwise, as at about 0.2% of points. MP2 and CCSD(T) correlate the outer 25 of the 123 electrons, and are given only at distances where a gap still lies between those and the rest. In MP2 tests of four heavy pairs that freeze shallow shells, that raised the repulsion by up to 4% at 20 to 110 eV, and by up to 16% at a few eV.", "formulas": "ZBL, Kr–C and Molière aren't calculations of this pair. They're the general screened Coulomb formulas that simulators of sputtering and implantation use, with the last two on Firsov's screening length, as in SDTrimSP's manual (Mutzke et al., report IPP 2019-02).", "numerical_checks": "A sample of 89 pairs was searched again, about twice as widely. Atoms with open d shells are the hardest to search, and there is one such atom in 39 of those pairs, and two in 14. Of the sample's 1845 distances, the second search was over 0.05 eV lower at 5 (at worst by 0.08 eV, for Mg–La at 2.2 Å, or 4% of its energy of 2.11 eV), and the first at 4 (at worst by 0.12 eV, for Br–Zr at 2 Å, or 7.1% of its energy of -1.67 eV). At 24 test geometries of 12 pairs, a much finer grid, exact integrals on the same density, and dropping fewer nearly dependent functions each moved r²SCAN's repulsion by at most 0.004 eV, and at most 0.7%.", "lab_check": "This sort of pair hasn't been checked against measurements, which we have only for pairs of noble gases. Pairs of noble gases missed our check against 26 curves of 14 pairs, which were fitted to the scattering of fast beams between 1954 and 1974, and mostly come from one review (Leonas, Sov. Phys. Usp. 15, 266 (1973)). At the middles of those curves, from 0.4 to 78 eV, r²SCAN's closest approach is off by a mean 5.4% (the mark was 5%, the signed mean is +3.7% and the worst 13%), CCSD(T)'s by 5.4% and the ZBL formula's by 9.7%. In its changes between pairs, of a mean 0.61 Å, r²SCAN is off by 21% (the mark was a third), with the right sign in 219 of the 222 over 0.1 Å.", "doubts": ["All the methods lack spin–orbit coupling, which is strong in Tl. In rough tests of six pairs with W, Pt, Pb or Bi (smeared r²SCAN without spin, in the double-zeta basis), it raised the repulsion by 8 to 48% at 2 to 5 eV, and moved it by up to 5% near 35 eV, and by at most 0.6% over 200 eV. So the last few eV are probably too low, and the free atom's spin needn't be the real one's."], "free_atoms_in_r²SCAN": {"Mo": {"spin": 6, "highest_filled_level_eV": -4.82}, "Tl": {"spin": 1, "highest_filled_level_eV": -2.89}}, "energies_eV": [{"distance_Å": 0.4, "r²SCAN": 7772.6, "LDA": 7749.6, "PBE0": 7767.1, "ωB97M-V": 7771.6, "Hartree–Fock": 7788.2, "ZBL": 8372.5, "Kr–C": 7336.9, "Molière": 8848.6}, {"distance_Å": 0.45, "r²SCAN": 5424.6, "LDA": 5406.4, "PBE0": 5420.1, "ωB97M-V": 5423.6, "Hartree–Fock": 5434.9, "ZBL": 5906.6, "Kr–C": 5113.2, "Molière": 6408.9}, {"distance_Å": 0.5, "r²SCAN": 3880.4, "LDA": 3865.5, "PBE0": 3876.7, "ωB97M-V": 3879.2, "Hartree–Fock": 3888.4, "ZBL": 4262.7, "Kr–C": 3644.3, "Molière": 4712.4}, {"distance_Å": 0.6, "r²SCAN": 2138.7, "LDA": 2127.3, "PBE0": 2136.3, "ωB97M-V": 2137.9, "Hartree–Fock": 2146.7, "ZBL": 2340.2, "Kr–C": 1952.0, "Molière": 2630.9}, {"distance_Å": 0.7, "r²SCAN": 1248.8, "LDA": 1239.6, "PBE0": 1247.0, "ωB97M-V": 1248.2, "Hartree–Fock": 1256.6, "ZBL": 1354.5, "Kr–C": 1102.6, "Molière": 1513.7}, {"distance_Å": 0.8, "r²SCAN": 742.6, "LDA": 735.3, "PBE0": 741.2, "ωB97M-V": 742.0, "Hartree–Fock": 748.9, "ZBL": 815.6, "Kr–C": 646.8, "Molière": 889.6}, {"distance_Å": 0.9, "r²SCAN": 451.9, "LDA": 446.2, "PBE0": 450.8, "ωB97M-V": 451.3, "Hartree–Fock": 457.0, "ZBL": 506.8, "Kr–C": 389.8, "Molière": 531.2}, {"distance_Å": 1.0, "r²SCAN": 283.8, "LDA": 279.0, "PBE0": 282.8, "ωB97M-V": 283.1, "Hartree–Fock": 288.3, "MP2": 283.4, "CCSD(T)": 284.4, "ZBL": 323.4, "Kr–C": 239.6, "Molière": 321.2}, {"distance_Å": 1.1, "r²SCAN": 183.6, "LDA": 179.4, "PBE0": 182.8, "ωB97M-V": 182.8, "Hartree–Fock": 187.9, "MP2": 183.0, "CCSD(T)": 184.0, "ZBL": 211.2, "Kr–C": 149.5, "Molière": 196.2}, {"distance_Å": 1.2, "r²SCAN": 121.7, "LDA": 117.9, "PBE0": 121.0, "ωB97M-V": 120.9, "Hartree–Fock": 126.1, "MP2": 121.0, "CCSD(T)": 122.1, "ZBL": 140.9, "Kr–C": 94.33, "Molière": 120.8}, {"distance_Å": 1.3, "r²SCAN": 82.23, "LDA": 78.59, "PBE0": 81.68, "ωB97M-V": 81.43, "Hartree–Fock": 86.91, "MP2": 81.38, "CCSD(T)": 82.49, "ZBL": 95.78, "Kr–C": 60.04, "Molière": 74.92}, {"distance_Å": 1.4, "r²SCAN": 56.01, "LDA": 52.81, "PBE0": 55.68, "ωB97M-V": 55.48, "Hartree–Fock": 60.73, "MP2": 55.33, "CCSD(T)": 56.31, "ZBL": 66.24, "Kr–C": 38.49, "Molière": 46.74}, {"distance_Å": 1.5, "r²SCAN": 37.7, "LDA": 35.04, "PBE0": 37.7, "ωB97M-V": 37.77, "Hartree–Fock": 42.2, "MP2": 37.72, "CCSD(T)": 38.22, "ZBL": 46.54, "Kr–C": 24.82, "Molière": 29.31}, {"distance_Å": 1.6, "r²SCAN": 25.21, "LDA": 22.82, "PBE0": 25.27, "ωB97M-V": 25.38, "Hartree–Fock": 29.52, "MP2": 25.17, "CCSD(T)": 25.61, "ZBL": 33.15, "Kr–C": 16.08, "Molière": 18.46}, {"distance_Å": 1.8, "r²SCAN": 11.04, "LDA": 9.076, "PBE0": 11.15, "ωB97M-V": 11.17, "Hartree–Fock": 14.43, "MP2": 11.33, "CCSD(T)": 11.27, "ZBL": 17.44, "Kr–C": 6.836, "Molière": 7.406}, {"distance_Å": 2.0, "r²SCAN": 4.447, "LDA": 3.058, "PBE0": 4.606, "ωB97M-V": 4.778, "Hartree–Fock": 6.929, "MP2": 4.659, "CCSD(T)": 4.682, "ZBL": 9.533, "Kr–C": 2.943, "Molière": 3.009}, {"distance_Å": 2.2, "r²SCAN": 1.272, "LDA": 0.137, "PBE0": 1.432, "ωB97M-V": 1.586, "Hartree–Fock": 3.226, "MP2": 1.552, "CCSD(T)": 1.478, "ZBL": 5.365, "Kr–C": 1.28, "Molière": 1.235}, {"distance_Å": 2.4, "r²SCAN": -0.069, "LDA": -1.014, "PBE0": 0.081, "ωB97M-V": 0.09, "Hartree–Fock": 1.379, "MP2": 0.194, "CCSD(T)": 0.008, "ZBL": 3.085, "Kr–C": 0.561, "Molière": 0.511}, {"distance_Å": 2.6, "r²SCAN": -0.61, "LDA": -1.604, "PBE0": -0.628, "ωB97M-V": -0.729, "Hartree–Fock": 0.513, "MP2": -0.571, "CCSD(T)": -0.787, "ZBL": 1.803, "Kr–C": 0.248, "Molière": 0.213}], "closest_approach": {"about": "The turning point of a head-on collision with that energy in the centre-of-mass frame, by interpolating each method's energies.", "values": [{"energy_eV": 1, "distance_Å": {"r²SCAN": 2.229, "LDA": 2.12, "PBE0": 2.249, "ωB97M-V": 2.263, "Hartree–Fock": 2.469, "MP2": 2.266, "CCSD(T)": 2.251, "ZBL": 2.825, "Kr–C": 2.26, "Molière": 2.248}, "formulas'_errors_in_%_of_r²SCAN's_distance": {"ZBL": 26.7, "Kr–C": 1.4, "Molière": 0.8}, "of_the_methods_but_Hartree–Fock": {"spread_in_%_of_r²SCAN's_distance": 6.5, "against_ZBL": "all stop the atoms closer together"}}, {"energy_eV": 3, "distance_Å": {"r²SCAN": 2.072, "LDA": 2.003, "PBE0": 2.082, "ωB97M-V": 2.093, "Hartree–Fock": 2.218, "MP2": 2.087, "CCSD(T)": 2.086, "ZBL": 2.41, "Kr–C": 1.995, "Molière": 2.001}, "formulas'_errors_in_%_of_r²SCAN's_distance": {"ZBL": 16.3, "Kr–C": -3.7, "Molière": -3.5}, "of_the_methods_but_Hartree–Fock": {"spread_in_%_of_r²SCAN's_distance": 4.4, "against_ZBL": "all stop the atoms closer together"}}, {"energy_eV": 10, "distance_Å": {"r²SCAN": 1.823, "LDA": 1.78, "PBE0": 1.826, "ωB97M-V": 1.827, "Hartree–Fock": 1.901, "MP2": 1.83, "CCSD(T)": 1.829, "ZBL": 1.984, "Kr–C": 1.711, "Molière": 1.734}, "formulas'_errors_in_%_of_r²SCAN's_distance": {"ZBL": 8.8, "Kr–C": -6.2, "Molière": -4.9}, "of_the_methods_but_Hartree–Fock": {"spread_in_%_of_r²SCAN's_distance": 2.7, "against_ZBL": "all stop the atoms closer together"}}, {"energy_eV": 30, "distance_Å": {"r²SCAN": 1.557, "LDA": 1.537, "PBE0": 1.557, "ωB97M-V": 1.558, "Hartree–Fock": 1.596, "MP2": 1.557, "CCSD(T)": 1.561, "ZBL": 1.63, "Kr–C": 1.457, "Molière": 1.495}, "formulas'_errors_in_%_of_r²SCAN's_distance": {"ZBL": 4.7, "Kr–C": -6.4, "Molière": -4.0}, "of_the_methods_but_Hartree–Fock": {"spread_in_%_of_r²SCAN's_distance": 1.5, "against_ZBL": "all stop the atoms closer together"}}, {"energy_eV": 100, "distance_Å": {"r²SCAN": 1.25, "LDA": 1.24, "PBE0": 1.248, "ωB97M-V": 1.248, "Hartree–Fock": 1.262, "MP2": 1.248, "CCSD(T)": 1.25, "ZBL": 1.289, "Kr–C": 1.187, "Molière": 1.239}, "formulas'_errors_in_%_of_r²SCAN's_distance": {"ZBL": 3.1, "Kr–C": -5.0, "Molière": -0.8}, "of_the_methods_but_Hartree–Fock": {"spread_in_%_of_r²SCAN's_distance": 0.8, "against_ZBL": "all stop the atoms closer together"}}, {"energy_eV": 300, "distance_Å": {"r²SCAN": 0.988, "LDA": 0.984, "PBE0": 0.987, "ωB97M-V": 0.987, "Hartree–Fock": 0.991, "ZBL": 1.017, "Kr–C": 0.953, "Molière": 1.014}, "formulas'_errors_in_%_of_r²SCAN's_distance": {"ZBL": 3.0, "Kr–C": -3.5, "Molière": 2.6}, "of_the_methods_but_Hartree–Fock": {"spread_in_%_of_r²SCAN's_distance": 0.4, "against_ZBL": "all stop the atoms closer together"}}, {"energy_eV": 1000, "distance_Å": {"r²SCAN": 0.742, "LDA": 0.741, "PBE0": 0.742, "ωB97M-V": 0.742, "Hartree–Fock": 0.744, "ZBL": 0.759, "Kr–C": 0.718, "Molière": 0.778}, "formulas'_errors_in_%_of_r²SCAN's_distance": {"ZBL": 2.2, "Kr–C": -3.3, "Molière": 4.8}, "of_the_methods_but_Hartree–Fock": {"spread_in_%_of_r²SCAN's_distance": 0.2, "against_ZBL": "all stop the atoms closer together"}}, {"energy_eV": 3000, "distance_Å": {"r²SCAN": 0.542, "LDA": 0.541, "PBE0": 0.541, "ωB97M-V": 0.541, "Hartree–Fock": 0.542, "ZBL": 0.557, "Kr–C": 0.53, "Molière": 0.577}, "formulas'_errors_in_%_of_r²SCAN's_distance": {"ZBL": 2.9, "Kr–C": -2.1, "Molière": 6.5}, "of_the_methods_but_Hartree–Fock": {"spread_in_%_of_r²SCAN's_distance": 0.1, "against_ZBL": "all stop the atoms closer together"}}]}, "momentum_transfer_cross_section": {"about": "The classical scattering integral of 1 − cos θ over the impact area, at that energy in the centre-of-mass frame, by our own quadrature. A calculated curve counts only where it's positive, so the pair's attraction is left out. The nuclear stopping is the energy that the moving atom loses to one at rest, integrated over the impact area, and so is that area times half its loss in a head-on collision. It's for the elements' mean masses, and leaves out electronic stopping.", "values": [{"energy_eV": 100, "area_Å²": {"r²SCAN": 5.67, "LDA": 5.57, "PBE0": 5.65, "ωB97M-V": 5.64, "MP2": 5.64, "CCSD(T)": 5.68, "ZBL": 5.99, "Kr–C": 5.0, "Molière": 5.39}, "formulas'_errors_in_%_of_r²SCAN's_area": {"ZBL": 5.7, "Kr–C": -11.7, "Molière": -4.9}, "nuclear_stopping": {"Mo on Tl": {"energy_in_the_laboratory_eV": 147, "eV_Å²": {"r²SCAN": 362.0, "ZBL": 383.0}}, "Tl on Mo": {"energy_in_the_laboratory_eV": 313, "eV_Å²": {"r²SCAN": 771.0, "ZBL": 815.0}}}}, {"energy_eV": 300, "area_Å²": {"r²SCAN": 3.6, "LDA": 3.57, "PBE0": 3.59, "ωB97M-V": 3.59, "ZBL": 3.8, "Kr–C": 3.31, "Molière": 3.69}, "formulas'_errors_in_%_of_r²SCAN's_area": {"ZBL": 5.6, "Kr–C": -8.0, "Molière": 2.5}, "nuclear_stopping": {"Mo on Tl": {"energy_in_the_laboratory_eV": 441, "eV_Å²": {"r²SCAN": 690.0, "ZBL": 728.0}}, "Tl on Mo": {"energy_in_the_laboratory_eV": 939, "eV_Å²": {"r²SCAN": 1470.0, "ZBL": 1550.0}}}}, {"energy_eV": 1000, "area_Å²": {"r²SCAN": 2.07, "LDA": 2.06, "PBE0": 2.07, "ωB97M-V": 2.07, "ZBL": 2.18, "Kr–C": 1.94, "Molière": 2.25}, "formulas'_errors_in_%_of_r²SCAN's_area": {"ZBL": 5.0, "Kr–C": -6.4, "Molière": 8.6}, "nuclear_stopping": {"Mo on Tl": {"energy_in_the_laboratory_eV": 1469, "eV_Å²": {"r²SCAN": 1320.0, "ZBL": 1390.0}}, "Tl on Mo": {"energy_in_the_laboratory_eV": 3130, "eV_Å²": {"r²SCAN": 2820.0, "ZBL": 2960.0}}}}, {"energy_eV": 3000, "area_Å²": {"r²SCAN": 1.16, "LDA": 1.15, "PBE0": 1.16, "ωB97M-V": 1.16, "ZBL": 1.22, "Kr–C": 1.1, "Molière": 1.3}, "formulas'_errors_in_%_of_r²SCAN's_area": {"ZBL": 5.0, "Kr–C": -5.3, "Molière": 12.3}, "nuclear_stopping": {"Mo on Tl": {"energy_in_the_laboratory_eV": 4408, "eV_Å²": {"r²SCAN": 2220.0, "ZBL": 2330.0}}, "Tl on Mo": {"energy_in_the_laboratory_eV": 9390, "eV_Å²": {"r²SCAN": 4730.0, "ZBL": 4970.0}}}}]}, "electronic_states": {"about": "In r²SCAN. The screening is the energy as a share of the bare nuclei's repulsion. The spin is the excess of electrons with one spin over those with the other, or 2S. Where S² is well over S(S + 1), the determinant mixes several spin states, and its spin needn't be the true ground state's. Other methods' spins are given where their lowest configuration's differs. A dipole is positive if the second atom's end is. The next configuration's energy is over the lowest's, and is given only where one that was run lies within 1 eV. It has to differ in its numbers of σ, π, δ or φ electrons, or of doubly filled orbitals.", "values": [{"distance_Å": 0.4, "screening": 0.0635, "electrons": "42 σ, 50 π, 24 δ, 7 φ", "spin": 3, "S²": 3.76, "highest_filled_level_eV": -3.39, "dipole_D": -3.88, "next_configuration_eV": 0.84, "starts_tried": 25}, {"distance_Å": 0.45, "screening": 0.0498, "electrons": "43 σ, 50 π, 24 δ, 6 φ", "spin": 5, "S²": 8.75, "highest_filled_level_eV": -3.44, "dipole_D": -1.88, "starts_tried": 24}, {"distance_Å": 0.5, "screening": 0.0396, "electrons": "43 σ, 52 π, 24 δ, 4 φ", "spin": 1, "S²": 0.76, "highest_filled_level_eV": -4.41, "dipole_D": -3.93, "next_configuration_eV": 0.19, "starts_tried": 17}, {"distance_Å": 0.6, "screening": 0.0262, "electrons": "44 σ, 51 π, 24 δ, 4 φ", "spin": 1, "S²": 0.77, "highest_filled_level_eV": -4.21, "dipole_D": -5.94, "next_configuration_eV": 0.51, "starts_tried": 16}, {"distance_Å": 0.7, "screening": 0.0178, "electrons": "44 σ, 51 π, 24 δ, 4 φ", "spin": 1, "S²": 0.76, "highest_filled_level_eV": -4.06, "dipole_D": -5.04, "spin_in_other_methods": {"Hartree–Fock": 3}, "next_configuration_eV": 0.53, "starts_tried": 15}, {"distance_Å": 0.8, "screening": 0.0121, "electrons": "44 σ, 51 π, 24 δ, 4 φ", "spin": 1, "S²": 0.77, "highest_filled_level_eV": -3.88, "dipole_D": -4.47, "spin_in_other_methods": {"Hartree–Fock": 3}, "next_configuration_eV": 0.46, "starts_tried": 15}, {"distance_Å": 0.9, "screening": 0.0083, "electrons": "44 σ, 51 π, 24 δ, 4 φ", "spin": 1, "S²": 0.77, "highest_filled_level_eV": -3.81, "dipole_D": -4.49, "spin_in_other_methods": {"Hartree–Fock": 3}, "next_configuration_eV": 0.45, "starts_tried": 14}, {"distance_Å": 1.0, "screening": 0.00579, "electrons": "44 σ, 51 π, 24 δ, 4 φ", "spin": 1, "S²": 0.77, "highest_filled_level_eV": -3.78, "dipole_D": -4.8, "spin_in_other_methods": {"Hartree–Fock": 3}, "next_configuration_eV": 0.37, "starts_tried": 17}, {"distance_Å": 1.1, "screening": 0.00412, "electrons": "44 σ, 51 π, 24 δ, 4 φ", "spin": 1, "S²": 0.77, "highest_filled_level_eV": -3.74, "dipole_D": -5.19, "spin_in_other_methods": {"Hartree–Fock": 3}, "next_configuration_eV": 0.25, "starts_tried": 17}, {"distance_Å": 1.2, "screening": 0.00298, "electrons": "44 σ, 51 π, 24 δ, 4 φ", "spin": 1, "S²": 0.79, "highest_filled_level_eV": -3.71, "dipole_D": -5.37, "spin_in_other_methods": {"Hartree–Fock": 3}, "next_configuration_eV": 0.19, "starts_tried": 20}, {"distance_Å": 1.3, "screening": 0.00218, "electrons": "44 σ, 51 π, 24 δ, 4 φ", "spin": 1, "S²": 1.04, "highest_filled_level_eV": -3.88, "dipole_D": -4.63, "spin_in_other_methods": {"Hartree–Fock": 3}, "next_configuration_eV": 0.29, "starts_tried": 22}, {"distance_Å": 1.4, "screening": 0.0016, "electrons": "44 σ, 52 π, 23 δ, 4 φ", "spin": 1, "S²": 0.83, "highest_filled_level_eV": -3.9, "dipole_D": -5.6, "spin_in_other_methods": {"Hartree–Fock": 3}, "next_configuration_eV": 0.04, "starts_tried": 24}, {"distance_Å": 1.5, "screening": 0.00115, "electrons": "45 σ, 52 π, 22 δ, 4 φ", "spin": 3, "S²": 4.0, "highest_filled_level_eV": -4.46, "dipole_D": -2.52, "spin_in_other_methods": {"ωB97M-V": 1}, "next_configuration_eV": 0.56, "starts_tried": 19}, {"distance_Å": 1.6, "screening": 0.000823, "electrons": "45 σ, 52 π, 22 δ, 4 φ", "spin": 3, "S²": 3.96, "highest_filled_level_eV": -4.27, "dipole_D": -2.41, "starts_tried": 16}, {"distance_Å": 1.8, "screening": 0.000406, "electrons": "45 σ, 52 π, 22 δ, 4 φ", "spin": 3, "S²": 3.96, "highest_filled_level_eV": -4.0, "dipole_D": -2.09, "spin_in_other_methods": {"Hartree–Fock": 5}, "next_configuration_eV": 0.4, "starts_tried": 19}, {"distance_Å": 2.0, "screening": 0.000182, "electrons": "46 σ, 51 π, 22 δ, 4 φ", "spin": 5, "S²": 8.93, "highest_filled_level_eV": -3.95, "dipole_D": -0.61, "spin_in_other_methods": {"LDA": 3, "ωB97M-V": 3}, "next_configuration_eV": 0.28, "starts_tried": 17}, {"distance_Å": 2.2, "screening": 5.71e-05, "electrons": "46 σ, 51 π, 22 δ, 4 φ", "spin": 5, "S²": 9.03, "highest_filled_level_eV": -3.66, "dipole_D": -0.7, "spin_in_other_methods": {"Hartree–Fock": 7}, "next_configuration_eV": 0.69, "starts_tried": 16}, {"distance_Å": 2.4, "screening": -3.4e-06, "electrons": "46 σ, 51 π, 22 δ, 4 φ", "spin": 5, "S²": 9.16, "highest_filled_level_eV": -3.43, "dipole_D": -0.79, "spin_in_other_methods": {"Hartree–Fock": 7}, "next_configuration_eV": 0.25, "starts_tried": 21}, {"distance_Å": 2.6, "screening": -3.24e-05, "electrons": "47 σ, 50 π, 22 δ, 4 φ", "spin": 5, "S²": 8.87, "highest_filled_level_eV": -3.4, "dipole_D": -0.79, "spin_in_other_methods": {"Hartree–Fock": 7}, "next_configuration_eV": 0.06, "starts_tried": 18}]}, "convergence_with_the_basis": [{"distance_Å": 0.5, "r²SCAN_eV": {"double_zeta": 3907.7, "triple_zeta": 3880.4, "quadruple_zeta": 3873.0}, "triple_over_quadruple_in_%": 0.2}, {"distance_Å": 1.0, "r²SCAN_eV": {"double_zeta": 287.6, "triple_zeta": 283.8, "quadruple_zeta": 281.9}, "triple_over_quadruple_in_%": 0.7}, {"distance_Å": 1.6, "r²SCAN_eV": {"double_zeta": 25.68, "triple_zeta": 25.21, "quadruple_zeta": 25.1}, "triple_over_quadruple_in_%": 0.4}, {"distance_Å": 2.0, "r²SCAN_eV": {"double_zeta": 4.536, "triple_zeta": 4.447, "quadruple_zeta": 4.421}, "triple_over_quadruple_in_%": 0.6}], "against_VASP": {"about": "How close VASP's PAW files can come. These are other runs than those above: r²SCAN without spin and with Fermi smearing of 0.3 eV, for the pair and its atoms, so that both codes treat spin and occupations alike. The values are free energies. VASP had its PBE-made files, a cubic box of 11 Å and the stated cutoff. Its error is against PySCF with all electrons, and includes those of its frozen cores, its overlapping spheres, its cutoff and its box, and that of PySCF's basis. The box's reached 3.5% in tests with Cs, at 3 eV. VASP's error is given as a percentage only where the all-electron repulsion is over 3 eV. A null is a run that didn't converge or finish, as VASP's may not where its spheres overlap far.", "values": [{"distance_Å": 1.1, "all_electrons_eV": 179.8, "VASP_eV": {"Mo and Tl at 400 eV": 16.21, "Mo_pv and Tl_d at 400 eV": 119.4, "Mo_sv_GW and Tl_sv_GW at 900 eV": 197.4}, "error_in_%": {"Mo and Tl at 400 eV": -91.0, "Mo_pv and Tl_d at 400 eV": -33.6, "Mo_sv_GW and Tl_sv_GW at 900 eV": 9.8}}, {"distance_Å": 1.2, "all_electrons_eV": 117.8, "VASP_eV": {"Mo and Tl at 400 eV": 12.39, "Mo_pv and Tl_d at 400 eV": 81.84, "Mo_sv_GW and Tl_sv_GW at 900 eV": 126.2}, "error_in_%": {"Mo and Tl at 400 eV": -89.5, "Mo_pv and Tl_d at 400 eV": -30.5, "Mo_sv_GW and Tl_sv_GW at 900 eV": 7.1}}, {"distance_Å": 1.3, "all_electrons_eV": 78.23, "VASP_eV": {"Mo and Tl at 400 eV": 9.976, "Mo_pv and Tl_d at 400 eV": 56.89, "Mo_sv_GW and Tl_sv_GW at 900 eV": 82.11}, "error_in_%": {"Mo and Tl at 400 eV": -87.2, "Mo_pv and Tl_d at 400 eV": -27.3, "Mo_sv_GW and Tl_sv_GW at 900 eV": 5.0}}, {"distance_Å": 1.4, "all_electrons_eV": 52.12, "VASP_eV": {"Mo and Tl at 400 eV": 8.247, "Mo_pv and Tl_d at 400 eV": 40.15, "Mo_sv_GW and Tl_sv_GW at 900 eV": 53.81}, "error_in_%": {"Mo and Tl at 400 eV": -84.2, "Mo_pv and Tl_d at 400 eV": -23.0, "Mo_sv_GW and Tl_sv_GW at 900 eV": 3.3}}, {"distance_Å": 1.5, "all_electrons_eV": 34.52, "VASP_eV": {"Mo and Tl at 400 eV": 6.796, "Mo_pv and Tl_d at 400 eV": 28.45, "Mo_sv_GW and Tl_sv_GW at 900 eV": 35.16}, "error_in_%": {"Mo and Tl at 400 eV": -80.3, "Mo_pv and Tl_d at 400 eV": -17.6, "Mo_sv_GW and Tl_sv_GW at 900 eV": 1.9}}, {"distance_Å": 1.6, "all_electrons_eV": 22.51, "VASP_eV": {"Mo and Tl at 400 eV": 5.417, "Mo_pv and Tl_d at 400 eV": 19.78, "Mo_sv_GW and Tl_sv_GW at 900 eV": 22.74}, "error_in_%": {"Mo and Tl at 400 eV": -75.9, "Mo_pv and Tl_d at 400 eV": -12.1, "Mo_sv_GW and Tl_sv_GW at 900 eV": 1.0}}, {"distance_Å": 1.8, "all_electrons_eV": 8.648, "VASP_eV": {"Mo and Tl at 400 eV": 2.733, "Mo_pv and Tl_d at 400 eV": 8.32, "Mo_sv_GW and Tl_sv_GW at 900 eV": 8.715}, "error_in_%": {"Mo and Tl at 400 eV": -68.4, "Mo_pv and Tl_d at 400 eV": -3.8, "Mo_sv_GW and Tl_sv_GW at 900 eV": 0.8}}, {"distance_Å": 2.0, "all_electrons_eV": 2.253, "VASP_eV": {"Mo and Tl at 400 eV": 0.458, "Mo_pv and Tl_d at 400 eV": 2.315, "Mo_sv_GW and Tl_sv_GW at 900 eV": 2.285}}, {"distance_Å": 2.2, "all_electrons_eV": -0.571, "VASP_eV": {"Mo and Tl at 400 eV": -1.067, "Mo_pv and Tl_d at 400 eV": -0.514, "Mo_sv_GW and Tl_sv_GW at 900 eV": -0.55}}, {"distance_Å": 2.4, "all_electrons_eV": -1.711, "VASP_eV": {"Mo and Tl at 400 eV": -1.842, "Mo_pv and Tl_d at 400 eV": -1.674, "Mo_sv_GW and Tl_sv_GW at 900 eV": -1.691}}]}, "run_times": ["a free atom's levels in PySCF, in r²SCAN and then Hartree–Fock, to choose its frozen core, 2 runs (1 atoms): 9 to 10 s each on 16 vCPUs (AMD EPYC).", "all-electron runs of a free atom in PySCF: a search of its configurations in r²SCAN, and then LDA, PBE0, ωB97M-V, Hartree–Fock, MP2 and CCSD(T), 2 runs (1 atoms): 54 to 251 s each on 16 vCPUs (AMD EPYC, Intel Xeon).", "all-electron runs of the pair at each distance in PySCF: a search of its configurations in r²SCAN, and then LDA, PBE0, ωB97M-V, Hartree–Fock, MP2 and CCSD(T) (2 atoms): 12,473 s on 32 vCPUs (Intel Xeon).", "a search of the pair's configurations, in all-electron Hartree–Fock in PySCF (2 atoms): 6,390 s on 32 vCPUs (Intel Xeon).", "all-electron runs of a free atom in PySCF, from each high-spin filling of its s and d orbitals: r²SCAN, LDA, PBE0, ωB97M-V, Hartree–Fock, MP2 and CCSD(T) (1 atoms): 195 s on 16 vCPUs (Intel Xeon).", "all-electron r²SCAN single points without spin in PySCF, of the pair and its atoms (2 atoms): 383 s on 16 vCPUs (AMD EPYC)."]}